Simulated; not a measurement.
{"formula": "Sc3Zn9Al2", "space_group": "Immm", "property": "Bader charges", "method": {"name": "r²SCAN, with Bader's analysis of the density", "program": "our DFT code", "known_error": "In our tests on over 100 crystals, our DFT code's and VASP's mean charges of an element differed by 0.01 e in the median, and by about 0.3 e at most, in perchlorates, where our DFT code's match a calculation with all the electrons."}, "notes": ["Sites are numbered by element in the order of the structure's list, and are given only where an element's atoms differ by 0.05 e or more.", "A Bader charge is not an oxidation state: in a salt it's usually smaller, and in an alloy it also counts how the atoms share the space.", "Our own script averages the atoms' charges, and gives any maximum of the density on a bond between two like atoms of a non-metal or metalloid to those atoms.", "Electrons between the atoms, as in an electride, count as an atom's unless the density has a maximum there."], "structure": {"cell": {"a": 4.117, "b": 9.122, "c": 12.105}, "sites": [["Sc", "2a", 0, 0, 0], ["Sc", "4i", 0, 0, 0.2938], ["Zn", "2d", 0.5, 0, 0.5], ["Zn", "8l", 0, 0.2793, 0.1411], ["Zn", "8l", 0, 0.3676, 0.3413], ["Al", "4h", 0, 0.1875, 0.5]], "relaxed_in": "r²SCAN", "starting_structure": "a calculated one from the Alexandria database"}, "values": {"mean_charges_e": {"Sc": 1.54, "Zn": -0.68, "Al": 0.76}, "charges_of_unlike_sites_e": {"Sc1": 1.58, "Sc2": 1.52, "Zn1": -0.68, "Zn2": -0.59, "Zn3": -0.78}, "mean_basin_volumes_Å3": {"Sc": 12.2, "Zn": 18.3, "Al": 12.8}}, "ground_state": {"method": "r²SCAN", "program": "our DFT code", "energy_above_hull_meV_per_atom": 10, "magnetic_order": "none"}, "run_times": {"this_property": ["Our DFT code, r²SCAN single point with Bader charges (14 atoms, 384 k-points): 17 s on 16 vCPUs (AMD EPYC)."]}}